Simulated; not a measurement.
{"material": "amorphous Ge₃₄As₂₉Se₃₇", "family": "selector and phase-change alloys", "design": {"base": "Ge", "second": "Se", "second_percent": 37, "third": "As", "third_percent": 29, "fourth": null, "fourth_percent": 0}, "nominal_atomic_percent": {"As": 29.0, "Ge": 34.0, "Se": 37.0}, "method": "One cell of this glass, which learned potentials quenched from the melt and DFT then relaxed. One cell's values scatter about the glass's. The melts were cooled under a load, which was chosen to bring six trial glasses near their measured densities. So fast a quench leaves more disorder than a real glass has, and the composition may really crystallise or unmix. VASP then calculated the cells in r²SCAN+rVV10 at one k-point, without spin. A cell counts as relaxed if no force is over 0.15 eV/Å. A learned potential proposes how the ions follow a strain or a field, and directions in which it slides are pinned. That can leave one cell's modulus a fifth too high. The moduli are Voigt's averages, an upper bound. Neighbours are counted within 0.4 Å of the sum of their covalent radii but not across four-membered rings, and their means are over the atoms. The mean bond length averages each kind of bond's median. The formation energy is from the elements' crystals and molecules, whose runs had their own cutoff and k-meshes, with no correction. The electrons' responses are plain r²SCAN's. The spectrum is of independent electrons on a finer mesh, with the empty bands raised by HSE06's shift. Tauc's line is fitted where α is 100,000 to 400,000 per cm. The index is at 1550 nm, from that spectrum alone. The index leaves out the defects' absorption, below the Tauc gap or under 0.25 eV in r²SCAN. A nearly gapless cell's index can be a fifth from the others'.", "check_against_measurements": {"summary": "Against measurements on chalcogenide films and glasses, this method's mean error, and its root-mean-square error in a change, were: density 3% low and 4% (32 cases, and 1 with no value); Young's modulus 14% low and 20% (32 cases); index 7% high and 11% (18 cases); dielectric constant κ 4% high and 24% (8 cases, and 2 with no value); Tauc gap 22% low and 29% (27 cases). Over amorphous materials of all sorts, they were 1% high and 2% for 50 bond lengths, and 1% high and 13% for 53 coordination numbers. Between like materials the Tauc gap did no better than predicting no change. There were too few cases to judge dielectric constant κ. No formation energy or thermal conductivity was compared.", "properties": {"density": {"bar": "met", "least_change_taken_as_resolved": "10%"}, "Young's modulus": {"bar": "missed, with an error in a change of 20%, against a bar of 13% and 44% for predicting no change", "least_change_taken_as_resolved": "22%"}, "refractive index": {"bar": "missed, with an error in a change of 11%, against a bar of 3.5% and 22% for predicting no change", "least_change_taken_as_resolved": "13%"}, "mean bond length": {"bar": "missed, with an error in a change of 2.7% among films, against a bar of 2% and 22% for predicting no change", "least_change_taken_as_resolved": "4%"}, "mean coordination number": {"bar": "missed, with an error in a change of 13% (15% among films), against a bar of 10% and 69% for predicting no change", "least_change_taken_as_resolved": "17%"}}, "failed": {"Tauc gap, between like materials": "an error in a change of 29%, against a bar of 9% and 24% for predicting no change"}}, "atoms_in_the_cell": {"As": 28, "Ge": 33, "Se": 36}, "density_g_per_cm3": 4.784, "youngs_modulus_gpa": 32.051, "mean_coordination": 3.01, "mean_bond_length_angstrom": 2.447, "formation_energy_ev_per_atom": -0.055, "static_dielectric_constant": 17.163, "refractive_index": 3.816, "tauc_gap_ev": 0.908, "bulk_modulus_gpa": 22.895, "shear_modulus_gpa": 12.652, "electronic_dielectric_constant": 11.915, "hse06_gap_between_levels_at_gamma_ev": 0.739, "failures": [], "structure_from_the_learned_potential": {"cubic_cell_side_angstrom": 13.587, "positions_angstrom": {"As": [[5.044, 10.161, 10.887], [5.821, 4.014, 2.641], [10.994, 3.945, 2.461], [7.127, 13.29, 11.252], [2.48, 5.151, 11.756], [1.878, 7.021, 8.127], [9.902, 1.508, 12.251], [1.238, 10.182, 9.577], [8.05, 12.105, 13.179], [9.309, 2.363, 1.504], [0.596, 6.134, 13.169], [13.301, 8.256, 12.259], [11.492, 3.216, 11.436], [6.129, 8.957, 1.352], [0.015, 1.438, 4.775], [2.285, 13.349, 2.465], [0.474, 1.447, 2.311], [5.705, 3.531, 0.169], [9.265, 5.28, 6.073], [4.731, 4.373, 9.547], [7.376, 5.951, 2.364], [9.155, 0.516, 10.144], [0.926, 11.478, 6.028], [11.856, 7.594, 10.351], [6.987, 4.283, 6.042], [2.009, 9.034, 11.59], [10.166, 0.434, 2.81], [7.774, 1.957, 6.539]], "Ge": [[6.937, 11.282, 9.886], [4.446, 5.55, 13.208], [11.416, 8.387, 1.162], [1.346, 12.455, 10.495], [12.986, 4.145, 7.923], [11.816, 5.798, 0.704], [11.26, 10.473, 5.719], [4.092, 10.322, 1.929], [1.122, 3.668, 4.844], [5.34, 7.791, 10.412], [6.679, 5.234, 8.329], [2.928, 4.716, 7.831], [1.643, 7.337, 1.465], [12.077, 0.179, 12.735], [0.66, 9.287, 4.171], [6.082, 10.61, 13.087], [9.48, 10.38, 12.205], [1.726, 1.873, 12.011], [13.467, 0.003, 7.089], [2.583, 10.528, 7.511], [2.623, 12.727, 4.783], [3.902, 1.715, 2.681], [11.085, 11.82, 9.505], [7.572, 2.391, 3.349], [8.408, 8.803, 4.107], [9.398, 5.394, 3.637], [2.926, 7.127, 10.351], [6.662, 12.333, 4.263], [4.115, 12.463, 7.914], [7.872, 2.309, 8.981], [9.971, 2.939, 6.108], [11.333, 2.146, 4.195], [12.429, 9.617, 9.009]], "Se": [[3.859, 1.954, 0.175], [0.208, 6.899, 3.248], [3.869, 6.613, 1.725], [12.55, 8.741, 6.763], [3.485, 8.449, 6.867], [13.135, 2.657, 13.185], [8.472, 4.486, 9.693], [11.714, 11.153, 12.013], [10.42, 7.609, 3.483], [8.918, 9.929, 6.097], [1.608, 3.704, 2.526], [6.675, 7.579, 8.432], [11.934, 13.033, 1.516], [13.254, 5.672, 9.789], [7.691, 10.521, 2.543], [6.439, 11.982, 7.681], [4.386, 12.039, 0.349], [10.39, 5.073, 12.519], [8.908, 9.9, 9.888], [1.28, 12.984, 12.802], [6.317, 0.42, 2.456], [13.115, 5.215, 5.8], [3.337, 4.253, 5.537], [4.395, 11.008, 4.266], [13.072, 0.087, 9.719], [3.451, 13.435, 10.012], [11.304, 2.475, 8.058], [1.701, 9.788, 1.614], [3.873, 0.569, 6.227], [6.332, 6.712, 12.271], [9.315, 8.341, 13.391], [6.619, 7.259, 4.299], [5.455, 2.124, 9.3], [1.385, 2.979, 8.482], [11.157, 12.682, 6.654], [12.106, 10.5, 3.528]]}}, "structure_relaxed_by_dft": {"cubic_cell_side_angstrom": 13.657, "positions_angstrom": {"As": [[5.124, 10.284, 10.912], [5.735, 3.961, 2.684], [10.726, 3.693, 2.469], [7.321, 13.327, 11.29], [2.561, 5.306, 11.799], [1.938, 7.037, 8.096], [9.908, 1.86, 12.249], [1.29, 10.305, 9.617], [8.154, 12.105, 13.228], [9.017, 2.013, 1.769], [0.72, 6.276, 13.168], [13.464, 8.39, 12.276], [11.652, 3.402, 11.397], [6.187, 8.979, 1.34], [13.545, 1.406, 4.639], [2.211, 13.429, 2.433], [0.27, 1.245, 2.154], [5.693, 3.551, 0.194], [9.273, 5.252, 6.13], [4.762, 4.488, 9.607], [7.318, 5.888, 2.402], [9.331, 0.603, 10.193], [0.947, 11.623, 6.04], [12.029, 7.646, 10.411], [6.952, 4.343, 6.173], [2.063, 9.137, 11.613], [10.062, 0.253, 3.135], [7.682, 2.019, 6.806]], "Ge": [[7.064, 11.335, 9.914], [4.527, 5.64, 13.249], [11.447, 7.942, 1.116], [1.44, 12.598, 10.469], [13.015, 4.16, 7.92], [12.199, 5.386, 0.933], [11.378, 10.535, 5.692], [4.129, 10.354, 1.935], [1.025, 3.658, 4.724], [5.405, 7.898, 10.391], [6.759, 5.315, 8.431], [2.984, 4.717, 7.814], [1.72, 7.414, 1.452], [12.03, 0.415, 12.829], [0.726, 9.365, 4.144], [6.137, 10.673, 13.143], [9.579, 10.333, 12.298], [1.76, 1.897, 11.982], [13.482, 0.094, 7.078], [2.607, 10.616, 7.532], [2.662, 12.789, 4.744], [3.538, 1.978, 2.679], [11.165, 11.874, 9.662], [7.318, 2.22, 3.612], [8.502, 8.786, 4.095], [9.325, 5.283, 3.669], [2.997, 7.233, 10.335], [6.646, 12.373, 4.235], [4.239, 12.5, 7.871], [7.93, 2.448, 9.233], [9.921, 2.89, 6.277], [11.2, 2.11, 4.304], [12.54, 9.718, 9.06]], "Se": [[3.807, 1.973, 0.18], [0.414, 6.951, 3.335], [3.99, 6.775, 1.654], [12.635, 8.824, 6.838], [3.543, 8.556, 6.867], [13.274, 2.744, 13.155], [8.569, 4.674, 9.834], [11.754, 11.236, 12.126], [10.462, 7.461, 3.466], [9.048, 9.933, 6.079], [1.586, 3.809, 2.426], [6.691, 7.67, 8.373], [11.934, 13.288, 1.64], [13.424, 5.782, 9.72], [7.768, 10.515, 2.543], [6.582, 11.998, 7.687], [4.456, 12.095, 0.396], [10.727, 5.266, 12.655], [8.948, 9.848, 9.99], [1.419, 13.107, 12.746], [6.147, 0.313, 2.484], [13.031, 5.148, 5.745], [3.238, 4.274, 5.475], [4.388, 11.003, 4.267], [13.13, 0.047, 9.714], [3.537, 13.572, 9.894], [11.329, 2.476, 8.181], [1.71, 9.864, 1.629], [4.055, 0.505, 6.142], [6.396, 6.791, 12.265], [9.306, 8.322, 13.532], [6.641, 7.285, 4.33], [5.602, 2.289, 9.985], [1.386, 3.043, 8.5], [11.217, 12.729, 6.666], [12.142, 10.378, 3.471]]}}, "run_times": ["melt and quench on a learned NEP in LAMMPS, and an anneal on PET-MAD-S 1.6, 6 runs (97 to 103 atoms): 898 to 1,317 s each on 4 vCPUs (AMD EPYC, Intel Xeon).", "r²SCAN+rVV10 relaxation in VASP, 6 runs (97 to 103 atoms): 336 to 1,384 s each on 16 vCPUs (AMD EPYC, Intel Xeon).", "r²SCAN response to a field in VASP, 4 runs (97 to 103 atoms): 1,528 to 2,965 s each on 16 vCPUs (AMD EPYC, Intel Xeon).", "r²SCAN+rVV10 force constants in VASP, 4 runs (97 to 103 atoms): 422 to 604 s each on 16 vCPUs (AMD EPYC).", "r²SCAN+rVV10 elastic constants in VASP, 6 runs (97 to 103 atoms): 577 to 1,021 s each on 16 vCPUs (AMD EPYC, Intel Xeon).", "HSE06 levels in VASP, 4 runs (97 to 103 atoms): 107 to 213 s each on 16 vCPUs (AMD EPYC, Intel Xeon).", "r²SCAN optical spectrum in VASP, 4 runs (97 to 103 atoms): 375 to 572 s each on 16 vCPUs (AMD EPYC)."]}